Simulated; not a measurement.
{"series": "Binding of H₃SiO₄⁻, to give Bi(III) with n × silicate, at a net charge of +3 − n", "what_changes": "the number of ligands, n", "about": "These values are gathered from the members' own records, and the series may have further members that aren't given here. A pair of members is compared in the methods that have both. The methods disagree on it if two put it in opposite orders, each by more than any stated margin, and it's otherwise too close to tell if one is within that margin. Signs are counted likewise. A percentage is null where the mean size is within the margin. Agreement between methods doesn't show that they're right.", "quantities": [{"quantity": "log₁₀ K of binding, with 12 outer waters", "methods_and_checks": ["Single points in def2-TZVPD and SMD water, with any CCSD(T) in a local approximation (DLPNO) and near its basis limit, on B3LYP-D4's structures and vibrations of the lowest forms that a learned potential proposed, at 25 °C. Any CCSD(T) has ωB97M-V's outer waters. All methods share their arrangements, which scatter by about 6 kJ/mol a solute, so small differences between members may be chance. Against 553 binding constants that were measured, or follow from measured constants, ωB97M-V's values with 12 outer waters were 2.5 powers of ten off on average (50% of their mean size), with a mean error of +1.8. The other methods' average misses were: PBE0-D3(BJ) 3.3, r²SCAN-D4 2.9, CCSD(T) 2.5 (on 131). Between like-charged cases that differ only in the ion or the ligand, the 2741 changes were off by 67% of their measured mean size, and 92% of the 1754 of a power of ten or more had the right sign. Within one oxidation state, the 2708 changes were off by 67% of their measured mean size, and 92% of the 1736 of a power of ten or more had the right sign. The check of ωB97M-V, whose marks were 2 powers of ten, 50% and 85%, was missed."], "members": [{"member": "n = 1", "note": "[Bi(H₂O)₈]³⁺ + H₃SiO₄⁻ ⇌ [Bi(H₃SiO₄)(H₂O)₇]²⁺ + H₂O.", "ωB97M-V": 6.1, "PBE0-D3(BJ)": 5.5, "r²SCAN-D4": 4.4}, {"member": "n = 2", "note": "[Bi(H₃SiO₄)(H₂O)₇]²⁺ + H₃SiO₄⁻ ⇌ [Bi(H₃SiO₄)₂(H₂O)₃]⁺ + 4 H₂O. Its record lists a doubt.", "ωB97M-V": 10.2, "PBE0-D3(BJ)": 11.3, "r²SCAN-D4": 8.5}], "agreement": {"margin": 0.5, "all methods": {"on_each_member's_sign": {"agree": 2, "disagree": 0}, "on_each_pair's_order": {"agree": 1, "disagree": 0}}, "PBE0-D3(BJ) against ωB97M-V": {"on_each_member's_sign": {"agree": 2, "disagree": 0}, "on_each_pair's_order": {"agree": 1, "disagree": 0}, "mean_difference": 0.25, "mean_absolute_difference_as_percent_of_the_mean_size": 10.4, "mean_absolute_difference_in_changes_between_members_as_percent_of_their_mean_size": 41.5}, "r²SCAN-D4 against ωB97M-V": {"on_each_member's_sign": {"agree": 2, "disagree": 0}, "on_each_pair's_order": {"agree": 1, "disagree": 0}, "mean_difference": -1.7, "mean_absolute_difference_as_percent_of_the_mean_size": 20.9, "mean_absolute_difference_in_changes_between_members_as_percent_of_their_mean_size": 0.0}}}, {"quantity": "log₁₀ K of binding, with no outer waters", "methods_and_checks": ["Single points in def2-TZVPD and SMD water, with any CCSD(T) in a local approximation (DLPNO) and near its basis limit, on B3LYP-D4's structures and vibrations of the lowest forms that a learned potential proposed, at 25 °C. Each species' form was chosen by ωB97M-V, allowing for outer waters, and so needn't be its lowest without them, or in another method. Against 553 binding constants that were measured, or follow from measured constants, ωB97M-V's values with no outer waters were 9.3 powers of ten off on average (185% of their mean size), with a mean error of +9.3. The other methods' average misses were: PBE0-D3(BJ) 10.0, r²SCAN-D4 10.1, LC-ωPBE-D3(BJ) 10.4, CCSD(T) 9.1 (on 188). Between like-charged cases that differ only in the ion or the ligand, the 2741 changes were off by 121% of their measured mean size, and 93% of the 1754 of a power of ten or more had the right sign. Within one oxidation state, the 2708 changes were off by 120% of their measured mean size, and 93% of the 1736 of a power of ten or more had the right sign. The check of ωB97M-V, whose marks were 2 powers of ten, 50% and 85%, was missed."], "members": [{"member": "n = 1", "note": "[Bi(H₂O)₈]³⁺ + H₃SiO₄⁻ ⇌ [Bi(H₃SiO₄)(H₂O)₇]²⁺ + H₂O.", "ωB97M-V": 16.2, "PBE0-D3(BJ)": 16.8, "r²SCAN-D4": 16.6, "LC-ωPBE-D3(BJ)": 16.7}, {"member": "n = 2", "note": "[Bi(H₃SiO₄)(H₂O)₇]²⁺ + H₃SiO₄⁻ ⇌ [Bi(H₃SiO₄)₂(H₂O)₃]⁺ + 4 H₂O. Its record lists a doubt.", "ωB97M-V": 18.4, "PBE0-D3(BJ)": 19.0, "r²SCAN-D4": 17.2, "LC-ωPBE-D3(BJ)": 20.7}], "agreement": {"margin": 0.5, "all methods": {"on_each_member's_sign": {"agree": 2, "disagree": 0}, "on_each_pair's_order": {"agree": 1, "disagree": 0}}, "PBE0-D3(BJ) against ωB97M-V": {"on_each_member's_sign": {"agree": 2, "disagree": 0}, "on_each_pair's_order": {"agree": 1, "disagree": 0}, "mean_difference": 0.6, "mean_absolute_difference_as_percent_of_the_mean_size": 3.5, "mean_absolute_difference_in_changes_between_members_as_percent_of_their_mean_size": 0.0}, "r²SCAN-D4 against ωB97M-V": {"on_each_member's_sign": {"agree": 2, "disagree": 0}, "on_each_pair's_order": {"agree": 1, "disagree": 0}, "mean_difference": -0.4, "mean_absolute_difference_as_percent_of_the_mean_size": 4.6, "mean_absolute_difference_in_changes_between_members_as_percent_of_their_mean_size": 72.7}, "LC-ωPBE-D3(BJ) against ωB97M-V": {"on_each_member's_sign": {"agree": 2, "disagree": 0}, "on_each_pair's_order": {"agree": 1, "disagree": 0}, "mean_difference": 1.4, "mean_absolute_difference_as_percent_of_the_mean_size": 8.1, "mean_absolute_difference_in_changes_between_members_as_percent_of_their_mean_size": 81.8}}}, {"quantity": "the product's shortest bond from the centre to that ligand, in Å", "methods_and_checks": ["B3LYP-D4 in C-PCM water, with no outer waters. Each species' form was chosen by ωB97M-V, allowing for outer waters, and so needn't be its lowest without them, or in another method."], "members": [{"member": "n = 1", "note": "In [Bi(H₃SiO₄)(H₂O)₇]²⁺.", "B3LYP-D4": 2.204}, {"member": "n = 2", "note": "In [Bi(H₃SiO₄)₂(H₂O)₃]⁺.", "B3LYP-D4": 2.126}]}]}